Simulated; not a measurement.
{"formula": "HfZr2Fe9", "space_group": "R-3m", "property": "Bader charges", "method": {"name": "r²SCAN, with Bader's analysis of the density", "program": "our DFT code", "known_error": "In our tests on over 100 crystals, our DFT code's and VASP's mean charges of an element differed by 0.01 e in the median, and by about 0.3 e at most, in perchlorates, where our DFT code's match a calculation with all the electrons."}, "notes": ["Sites are numbered by element in the order of the structure's list, and are given only where an element's atoms differ by 0.05 e or more.", "A Bader charge is not an oxidation state: in a salt it's usually smaller, and in an alloy it also counts how the atoms share the space.", "Our own script averages the atoms' charges, and gives any maximum of the density on a bond between two like atoms of a non-metal or metalloid to those atoms.", "Electrons between the atoms, as in an electride, count as an atom's unless the density has a maximum there.", "The values leave out spin–orbit coupling.", "The remaining notes are on the crystal's structure and ground state.", "r²SCAN puts the magnetic metals Cr, Fe and Co too low in energy beside many of their compounds, so one that has been made can seem unstable, most of all where that element is among its competing phases.", "r²SCAN can give a metal moments that are too large, or that the real one lacks, and can choose the wrong order."], "values": {"mean_charges_e": {"Hf": 1.57, "Zr": 1.37, "Fe": -0.48}, "charges_of_unlike_sites_e": {"Fe1": -0.64, "Fe2": -0.39, "Fe3": -0.48}, "mean_basin_volumes_Å3": {"Hf": 14.9, "Zr": 14.2, "Fe": 14.1}}, "structure": {"cell": {"a": 4.954, "c": 23.991}, "sites": [["Hf", "3a", 0, 0, 0], ["Zr", "6c", 0, 0, 0.1416], ["Fe", "3b", 0, 0, 0.5], ["Fe", "6c", 0, 0, 0.333], ["Fe", "18h", 0.166, 0.834, 0.2504]], "relaxed_in": "r²SCAN", "starting_structure": "a calculated one from the Alexandria database"}, "ground_state": {"method": "r²SCAN", "program": "our DFT code", "energy_above_hull_meV_per_atom": 39, "magnetic_order": "ferrimagnetic"}, "run_times": {"this_property": ["Our DFT code, r²SCAN single point with Bader charges (12 atoms, 500 k-points, spin-polarised): 23 s on 16 vCPUs (AMD EPYC)."]}}